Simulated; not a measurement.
{"formula": "TiSe2", "space_group": "P-3m1", "property": "relaxed structure and ground state", "method": {"name": "PBE0", "program": "dft", "in_general": "The crystal is relaxed with density functional theory in a plane-wave PAW code, using PBE0, a hybrid functional with a quarter of exact exchange, with spin. DFT starts from a learned potential's guess (PET-MAD or PET-OMat) where that lies near the starting structure, and from the starting structure too where the guess goes far. A few collinear magnetic orders are tried wherever a moment survives, and the relaxation keeps the starting symmetry unless such an order lowers it. All this is at 0 K, for perfectly ordered crystals, without zero-point energy, spin–orbit coupling, a Hubbard U or long-range dispersion forces. Here r²SCAN relaxes each crystal first and searches its magnetic orders. PBE0 then relaxes it again on a coarser k-mesh, and its energy is corrected to the usual mesh by the change that r²SCAN shows between the two. In HSE06, where we tested it, that leaves an error of about 2 meV per atom in an insulator, and up to 20 in a metal. Where both functionals give a crystal no moments and a gap of over 0.15 eV, and r²SCAN shows that the coarser mesh displaces its structure, that is corrected in the same way."}, "caution": "Some of these results are doubtful; see the notes after them.", "values": {"volume_Å3_per_atom": 24.4, "density_g_per_cm3": 4.67, "band_gap_eV": 0.65, "least_direct_gap_eV": 1.1, "magnetic_order": "none"}, "structure": {"cell": {"a": 3.552, "c": 6.699}, "sites": [["Ti", "1a", 0, 0, 0], ["Se", "2d", "1/3", "2/3", 0.2253]], "relaxed_in": "PBE0", "starting_structure": "a measured one from the Crystallography Open Database", "before_relaxation": {"space_group": "P-3m1", "cell": {"a": 3.548, "c": 5.998}, "sites": [["Ti", "1a", 0, 0, 0], ["Se", "2d", "1/3", "2/3", 0.25]]}}, "measured": ["Measured at an unlisted temperature: a = 3.548 Å and c = 5.998 Å (Angewandte Chemie (German Edition) 60, 68, 1948; COD 1537860). The relaxed volume is 11.9% larger. In the measured cell, the relaxed fractional coordinates put every atom within 0.15 Å of its measured place."], "notes_on_the_results": {"notes": ["Relaxed TiSe₂: space group P-3m1, 3 atoms in the primitive cell, 24.40 Å³ per atom, 4.67 g/cm³", "Neighbours: Ti has 6 Se at 2.55 Å [TiSe₆ octahedron]. Se has 3 Ti at 2.55 Å. The shortest Ti–Ti distance is 3.55 Å.", "The strongest bonds, judged by their lengths, form layers, and the shortest contact between those is Se–Se at 4.21 Å.", "Formation energy: −1.287 eV per atom, from ω-Ti (space group P6/mmm; PBE0 puts this form 12 meV per atom lower than hcp Ti) and trigonal Se (space group P3_121).", "Magnetism: no moments. No lower state with moments came from a search in r²SCAN, or from a start with high spins in PBE0.", "PBE0 began from r²SCAN's result, and ran on a coarser k-mesh. r²SCAN makes this crystal a metal, unlike PBE0, so it can't correct the energy for that mesh, which may leave it off by up to about 20 meV per atom.", "r²SCAN had relaxed the crystal to 23.12 Å³ per atom.", "Band gap (PBE0): 0.65 eV, indirect, from Γ to L. The least direct gap is 1.10 eV, at Γ. On this structure r²SCAN has no gap. PBE0 is meant for wide gaps. In our tests, those that it put under 5 eV were 0.5 eV too wide on average, though ZnO's and AgCl's were a little too narrow."], "on_the_method": {"caveats": ["On this structure r²SCAN has no gap. PBE0 is meant for wide gaps. In our tests, those that it put under 5 eV were 0.5 eV too wide on average, though ZnO's and AgCl's were a little too narrow."]}}, "run_times": {"this_calculation": ["r²SCAN single point, 6 runs (3 atoms): from 3 s (375 k-points) to 13 s (3,610 k-points) on 4 vCPUs, summing to 48 s.", "r²SCAN relaxation (3 atoms, 648 k-points, 7 steps): 20 s on 4 vCPUs (AMD EPYC).", "r²SCAN relaxation (3 atoms, 3,600 k-points, 6 steps): 50 s on 16 vCPUs (AMD EPYC).", "PBE0 single point, 6 runs (3 atoms): from 7 s (243 k-points) to 1.7 min (375 k-points) on 16 vCPUs, summing to 4.8 min.", "PBEsol+U single point (3 atoms, 48 k-points, spin-polarised): 3 s on 4 vCPUs (AMD EPYC).", "PBE0 relaxation (3 atoms, 375 k-points, 9 steps): 3.1 min on 16 vCPUs (AMD EPYC).", "r²SCAN single point with band energies, 2 runs (3 atoms, 726 k-points): 4 s (bands at 19 k-points) and 9 s (bands at 386 k-points) on 4 vCPUs (AMD EPYC).", "r²SCAN single point with band energies (3 atoms, 726 k-points, bands at 1,123 k-points): 7 s on 16 vCPUs (AMD EPYC).", "PBE0 single point with band energies (3 atoms, 243 k-points, bands at 3 k-points): 19 s on 16 vCPUs (AMD EPYC).", "Together these used 2.5 vCPU-hours."]}}